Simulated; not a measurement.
{"formula": "MgGa2O4", "space_group": "Imma", "property": "point defect", "of": {"defect": "Fe on Mg's site"}, "method": {"name": "HSE06 supercell at one k-point, with the atoms held where r²SCAN left them after a search in PBEsol, and corrected for its size", "program": "VASP 6.6.1, with our DFT code for the band gap and the permittivities, and pydefect 0.10.1 for the correction", "known_error": "Twelve levels of V to Ni in five semiconductors, none an oxide or halide, lay 0.2 eV too near the valence band on average and up to 0.75."}, "notes": ["Charges from +4 to −2 were calculated, in a supercell of 84 atoms whose images lie 10.1 Å apart. There, at one mean-value k-point, away from Γ, VASP relaxed 34 defect structures with PBEsol, and then, with r²SCAN, the best at each charge that the defect held. A relaxation stops, often at its first step in the second functional, once it is predicted to gain under 4 meV more in the first or 8 meV in the second, and that gain is counted. One that runs out of steps may have up to 50 meV left. The size correction (after Kumagai and Oba) uses a static permittivity of 9.1 to 10.5 by axis.", "VASP then ran HSE06 on five of the defect's structures and on the perfect cell, with the atoms held. Those are the states that were stable in r²SCAN or might become so, with any other spin that lay lowest in PBEsol but that neither of the two could hold, and the hybrid hasn't tested any other charge. The valence-band top is the perfect cell's highest level, moved by r²SCAN's step from its k-point to the true top, and the gap of 4.5 eV is HSE06's by our DFT code.", "Where Fe has a partly filled d or f shell, its levels are less sure, since its structures and spins come from semilocal functionals, and a hybrid too can misplace such a shell.", "An electron that might trap itself beside it wasn't sought. Only the nearest neighbours are listed, so longer bonds may be left out.", "The remaining notes are on the crystal's structure and ground state.", "The gap in r²SCAN is typically 20 to 30% too narrow, by our tests."], "caution": "Some of these results are doubtful; see the notes after them.", "values": {"host_band_gap_eV": 4.55, "stable_charges": [2, 1, 0], "transition_levels": [{"charges": "+2/+1", "above_valence_band_eV": 0.36, "below_conduction_band_eV": 4.19}, {"charges": "+1/0", "above_valence_band_eV": 3.15, "below_conduction_band_eV": 1.4}]}, "structure": {"cell": {"a": 5.814, "b": 5.898, "c": 8.241}, "sites": [["Mg", "4c", 0.25, 0.25, 0.25], ["Ga", "4a", 0, 0, 0], ["Ga", "4e", 0, 0.25, 0.6347], ["O", "8h", 0, 0.009, 0.2375], ["O", "8i", 0.2359, 0.25, 0.0003]], "relaxed_in": "r²SCAN", "starting_structure": "a calculated one from the Materials Project"}, "ground_state": {"method": "r²SCAN", "program": "our DFT code", "energy_above_hull_meV_per_atom": 6, "magnetic_order": "none"}, "notes_on_the_results": {"notes": ["As the Fermi level rises through the gap, the defect's charge goes from +2 to +1, then 0. (+2/+1) lies 0.36 eV above the valence-band top and 4.19 eV below the conduction-band bottom. (+1/0) lies 3.15 eV above the valence-band top and 1.40 eV below the conduction-band bottom. No negative state was found to be stable in the gap.", "Counting from the valence-band top, the study from r²SCAN's energies, in the same gap, has (+3/+2) at 0.24 eV; (+2/+1) at 1.24 eV; (+1/0) at 3.50 eV.", "At a charge of 0, with four unpaired electrons and 93% of the atoms' spin on one Fe, it has 6 O at 2.07 to 2.11 Å, where Mg had 6 O at 2.04 Å. At a charge of +1, with five unpaired electrons and 87% of the atoms' spin on one Fe, it has 6 O at 2.00 to 2.03 Å, where Mg had 6 O at 2.04 Å. At a charge of +2, with two unpaired electrons and 92% of the atoms' spin on one Fe, it has 6 O at 1.90 to 1.93 Å, where Mg had 6 O at 2.04 Å.", "In HSE06 some of the charge is in a band at a charge of +4, so that state is left out.", "HSE06 often makes so wide a gap too narrow, by a few tenths of an eV or, in the widest, by over 2 eV, so levels may lie further from one edge or both than is given, and one just inside the true gap may be missed.", "The remaining notes are on the crystal's structure and ground state.", "The crystal lies 6 meV per atom above another structure of this formula, one from OQMD in space group P4_122."]}, "run_times": {"this_property": ["Our DFT code, r²SCAN single point (14 atoms, 4×4×4 k-mesh): 5 s on 4 vCPUs (Intel Xeon 6975P-C).", "Our DFT code, HSE06 single point with band energies (14 atoms, 48 k-points, bands at 1 k-point): 23 s on 16 vCPUs (AMD EPYC).", "Our DFT code, r²SCAN single point with band energies (14 atoms, 5×5×5 k-mesh, bands at 4 k-points): 8 s on 4 vCPUs (AMD EPYC).", "Our DFT code, r²SCAN DFPT Γ-point phonons, permittivity and Born charges with their ground state (14 atoms, 4×4×4 k-mesh, further k-points of its own for the field's response): 25 s on 16 vCPUs (AMD EPYC).", "pydefect, finite-size charge corrections, 42 runs: 1 to 3 s each on 4 vCPUs (AMD EPYC), summing to 93 s.", "Its runs, timed or not, include those on the perfect crystal, and the semilocal search for the defect's structures."]}}